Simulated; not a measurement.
{"formula": "Pd4CuSb", "space_group": "C2/m", "property": "electric field gradients and quadrupole couplings", "method": {"name": "r²SCAN", "program": "our DFT code", "known_error": "In our tests on 74 crystals, 83 quadrupole couplings of various elements lay typically 10% from the measured ones, and within 25% four times in five, though small ones can be far off."}, "notes": ["The gradients are for atoms at rest. Vzz is the tensor's principal value of largest size. A coupling is the size of eQVzz/h, for the isotope's tabulated quadrupole moment Q (Stone, IAEA, INDC(NDS)-0833, 2021). A site's number counts its element's sites in the structure's order.", "Spin–orbit coupling is left out, which can move the gradients at and beside Sb. In our tests it moved some heavy elements' by next to nothing, and Bi's in Bi₂Se₃ by over half."], "caution": "Some of these results are doubtful; see the notes after them.", "values": {"sites": {"Pd1": {"Vzz_1e21_V_per_m2": -4.23, "asymmetry": 0.5, "isotope": "105Pd", "quadrupole_coupling_size_MHz": 67.6, "highest_NQR_line_MHz": 19.4}, "Pd2": {"Vzz_1e21_V_per_m2": -3.71, "asymmetry": 0.25, "isotope": "105Pd", "quadrupole_coupling_size_MHz": 59.2, "highest_NQR_line_MHz": 17.5}, "Cu": {"Vzz_1e21_V_per_m2": 3.8, "asymmetry": 0.77, "Vzz_axis": "along c (towards a neighbouring Sb)", "isotope": "63Cu", "quadrupole_coupling_size_MHz": 20.2, "highest_NQR_line_MHz": 11.1}, "Sb": {"Vzz_1e21_V_per_m2": 5.03, "asymmetry": 0.13, "isotope": "121Sb", "quadrupole_coupling_size_MHz": 66.0, "highest_NQR_line_MHz": 19.7}}}, "structure": {"cell": {"a": 8.966, "b": 3.827, "c": 5.644, "beta": 108.76}, "sites": [["Pd", "4i", 0.3329, 0, 0.1642], ["Pd", "4i", 0.3422, 0, 0.6761], ["Cu", "2a", 0, 0, 0], ["Sb", "2c", 0, 0, 0.5]], "relaxed_in": "r²SCAN", "starting_structure": "a calculated one from the Alexandria database"}, "ground_state": {"method": "r²SCAN", "program": "our DFT code", "energy_above_hull_meV_per_atom": 59, "magnetic_order": "none"}, "notes_on_the_results": {"notes": ["By Löwdin's projections, Cu's d orbitals hold 9.77 electrons, and dxy + dx²−y² − (dxz + dyz)/2 − dz² is +0.03, with z along the axis of Vzz. These counts move charge from anions to cations, so they compare only between sites with like neighbours, and to about 0.03 electron. A positive imbalance makes Vzz more positive, but uneven p orbitals, which aren't counted, often outweigh it.", "The gradient at Pd1 and Pd2 is what is left of large parts that cancel. In our repeats of gradients over 0.3 × 10²¹ V/m² that passed our other checks, our DFT code's and VASP's sizes differed by over a quarter at 3 of 36 sites of Pd and 12 of 55 of Pt.", "At Pd1, Pd2 and Sb, a coarser mesh of k-points may change the gradient by up to a quarter, or by 0.04 × 10²¹ V/m² where it is small.", "The remaining notes are on the crystal's structure and ground state.", "Another structure of this formula, one from Alexandria in space group C2/m too but with its atoms arranged differently, lies 27 meV per atom below the crystal."]}, "run_times": {"this_property": ["Our DFT code, r²SCAN single point with electric field gradients, 2 runs (6 atoms): 21 s (2,112 k-points) and 67 s (4,500 k-points) on 16 vCPUs.", "Our DFT code, r²SCAN single point (6 atoms, 972 k-points): 65 s on 4 vCPUs (Intel Xeon).", "Together these used 28 vCPU-minutes."]}}